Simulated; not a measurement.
{"formula": "Sr2CaAu4Al3", "space_group": "P-4m2", "property": "Bader charges", "method": {"name": "r²SCAN, with Bader's analysis of the density", "program": "our DFT code", "known_error": "In our tests on over 100 crystals, our DFT code's and VASP's mean charges of an element differed by 0.01 e in the median, and by about 0.3 e at most, in perchlorates, where our DFT code's match a calculation with all the electrons."}, "notes": ["Sites are numbered by element in the order of the structure's list, and are given only where an element's atoms differ by 0.05 e or more.", "A Bader charge is not an oxidation state: in a salt it's usually smaller, and in an alloy it also counts how the atoms share the space.", "Our own script averages the atoms' charges, and gives any maximum of the density on a bond between two like atoms of a non-metal or metalloid to those atoms.", "Electrons between the atoms, as in an electride, count as an atom's unless the density has a maximum there.", "The values leave out spin–orbit coupling."], "values": {"mean_charges_e": {"Sr": 1.42, "Ca": 1.31, "Au": -1.96, "Al": 1.23}, "charges_of_unlike_sites_e": {"Au1": -1.78, "Au2": -1.81, "Au3": -2.13, "Al1": 0.48, "Al2": 1.61}, "mean_basin_volumes_Å3": {"Sr": 19.8, "Ca": 13.9, "Au": 34.8, "Al": 13.2}}, "structure": {"cell": {"a": 4.617, "c": 10.898}, "sites": [["Sr", "2g", 0, 0.5, 0.2703], ["Ca", "1a", 0, 0, 0], ["Au", "1c", 0.5, 0.5, 0.5], ["Au", "1d", 0, 0, 0.5], ["Au", "2g", 0, 0.5, 0.8452], ["Al", "1b", 0.5, 0.5, 0], ["Al", "2g", 0, 0.5, 0.6119]], "relaxed_in": "r²SCAN", "starting_structure": "a calculated one from the Alexandria database"}, "ground_state": {"method": "r²SCAN", "program": "our DFT code", "energy_above_hull_meV_per_atom": 71, "magnetic_order": "none"}, "run_times": {"this_property": ["Our DFT code, r²SCAN single point with Bader charges (10 atoms, 384 k-points): 34 s on 4 vCPUs (AMD EPYC)."]}}